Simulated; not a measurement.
{"formula": "V2AlC", "space_group": "P6_3/mmc", "property": "relaxed structure and ground state", "method": {"name": "vdW-DF-cx", "program": "VASP 6.6.1", "in_general": "The crystal is relaxed with density functional theory in VASP, a plane-wave PAW code, using vdW-DF-cx, a nonlocal van der Waals functional, with spin. DFT starts from a learned potential's guess (PET-MAD or PET-OMat) where that lies near the starting structure, and from the starting structure too where the guess goes far. A few collinear magnetic orders are tried wherever a moment survives, and the relaxation keeps the starting symmetry unless such an order lowers it. All this is at 0 K, for perfectly ordered crystals, without zero-point energy, spin–orbit coupling or a Hubbard U. VASP gives the energies, forces and stresses, and our own optimiser moves the atoms and the cell, with the stress corrected for the finite cutoff."}, "structure": {"cell": {"a": 2.884, "c": 13.062}, "sites": [["V", "4f", "1/3", "2/3", 0.5855], ["Al", "2c", "1/3", "2/3", 0.25], ["C", "2a", 0, 0, 0]], "relaxed_in": "vdW-DF-cx", "starting_structure": "a calculated one from the Materials Project", "before_relaxation": {"space_group": "P6_3/mmc", "cell": {"a": 2.888, "c": 13.105}, "sites": [["V", "4f", "1/3", "2/3", 0.5864], ["Al", "2c", "1/3", "2/3", 0.25], ["C", "2a", 0, 0, 0]]}}, "values": {"volume_Å3_per_atom": 11.76, "density_g_per_cm3": 4.97, "formation_energy_eV_per_atom": -0.575, "band_gap_eV": 0.0, "magnetic_order": "none"}, "notes_on_the_results": {"notes": ["Relaxed V₂AlC: space group P6_3/mmc, 8 atoms in the primitive cell, 11.76 Å³ per atom, 4.97 g/cm³", "Neighbours: V has 3 C at 2.00 Å, 3 Al at 2.72 Å and 9 V (3 at 2.79 and 6 at 2.88 Å). Al has 6 V at 2.72 Å and 6 Al at 2.88 Å [anticuboctahedron]. C has 6 V at 2.00 Å [CV₆ octahedron].", "Formation energy: −0.575 eV per atom, from bcc V (space group Im-3m), fcc Al (space group Fm-3m) and graphite (space group P6_3/mmc).", "Magnetism: no moments. No lower state came from starting with parallel or opposed spins.", "Band gap (vdW-DF-cx): none, so it is a metal. The density of states at the Fermi level, averaged over about 0.1 eV, is 0.59 per eV per atom."]}, "run_times": {"this_calculation": ["VASP, vdW-DF-cx single point, 10 runs (8 atoms): from 36 s (363 k-points, light settings) to 75 s (363 k-points, spin-polarised, light settings) on 16 vCPUs, summing to 9.5 min.", "VASP, vdW-DF-cx single point, 2 runs (16 atoms, 216 k-points, spin-polarised, light settings): 2.7 to 3.1 min each on 32 vCPUs.", "The learned potential PET-OMat, finite-difference Hessian to precondition DFT's relaxation (8 atoms): 8 s on 4 vCPUs (AMD EPYC).", "VASP, vdW-DF-cx relaxation (8 atoms, 300 k-points, 3 steps): 2.2 min on 16 vCPUs (Intel Xeon).", "VASP, vdW-DF-cx single point with band energies (8 atoms, 588 k-points, bands at 111 k-points): 2.4 min on 16 vCPUs (AMD EPYC).", "Together these used 6.9 vCPU-hours."]}}